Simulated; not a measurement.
{"material": "ZrGe₂ on ZnS(110)", "family": "semiconductors under one contact", "design": {"semiconductor": "ZnS", "face": "(110)", "contact": "ZrGe2"}, "name": "ZrGe₂ on ZnS(110)", "semiconductor": "ZnS", "semiconductor_face": "(110)", "contact": "ZrGe2", "contact_structure": "C49", "contact_space_group": "Cmcm", "spin": "none, so any magnetic order is left out", "terminating_element": null, "segregated_element": null, "method": "Periodic cells of alternating semiconductor and contact, each with two interfaces and its own orientation of the contact, which takes the strain. The learned potential PET-MAD chose each cell's endings and arrangement. Our DFT code then relaxed all but the semiconductor's middle in r²SCAN (PAW, 480 eV). A barrier joins r²SCAN's Fermi level to the bulk's HSE06 band edges through the electrostatic potential in that middle, with spin–orbit coupling in the valence edge. It and the interface energy are means of the cell's two interfaces. The interface energy is against the bulk semiconductor and the strained contact, whose strain energy is the learned potential's, at the chemical potentials given, which are in the middle of any range that is left free, and against the pure element for any added atoms. That with no reservoir has each cell at the potentials that favour it least, of those that the two crystals allow. A relaxation has settled once its forces are under 0.12 eV/Å and the next step promises under 0.03 eV, or once they are under 0.35 eV/Å and two steps have gained under 0.03 eV.", "check_against_measurements": {"summary": "The calculated electron barriers were compared with 84 published values, for cleanly laid metals and a few silicides on 16 semiconductors, and their difference between two semiconductors under one contact was 0.42 eV off (root mean square), or 0.38 eV without two partly finished cases. Diamond, SiC, GaN and ZnO were then set aside, as their barriers had been 0.6 to 1.2 eV off in separate checks of changing the contact, and on the other eleven it was 0.30 eV off, against 0.58 eV for predicting none, with barriers that were 0.16 eV too low on average, and nearly 0.4 eV on ZnS, ZnTe and CdTe. The difference between two contacts on one III–V crystal was worse than predicting none, and so was that between two nitrides or other such compounds on Si or Ge. On Ge, counting a later comparison, six of the seven contacts that were calculated under 0.35 eV measure 0.49 to 0.60. The ordered alloys, InAs, GaSb, AlSb, AlP, BP, BAs, BeTe, CdSe, the polar faces of CdS, compound contacts on any of these but Si and Ge, hole barriers, interface energies and the effect of changing the face are unchecked.", "properties": {"electron barrier": {"bar": "missed, with an error in a change of 0.42 eV, against a bar of 0.40 and 1.50 for predicting no change, once two partly finished cases are counted", "least_change_taken_as_resolved": "0.45 eV"}}, "failed": {"a barrier's change between two contacts on one III–V crystal": "an error in a change of 0.22 eV, against a bar of 0.40 and 0.17 for predicting no change", "a barrier's change between two nitrides or other such compounds on Si or Ge": "an error in a change of 0.36 eV, against a bar of 0.40 and 0.26 for predicting no change"}}, "notes": ["every interface is clean and at 0 K; the search lets the outer 3 to 4 Å of each crystal mix, which for a reactive metal can take up most or all of the contact, as that may be only 11 Å thick", "the search is short and can miss the lowest arrangement, and the barriers have no image lowering or band bending", "the k-mesh is shifted to leave out the zone's centre, so states at a band's very edge aren't sampled; a negative barrier means that the Fermi level lies in the band, and its size is rough", "VASP supplied the band edges' small steps from the k-mesh to the true extrema, and the spin–orbit shift"], "caution": "Some of these results are doubtful; see the notes after them.", "electron_barrier_eV": 1.18, "hole_barrier_eV": 2.18, "hse06_band_gap_eV": 3.36, "interface_energy_J_per_m2": 0.08, "interface_energy_with_no_reservoir_J_per_m2": 1.34, "values_are": "means over the cells", "cells_without_a_result": 0, "barrier_standard_error_eV": 0.21, "barrier_standard_error_is": "from the difference between a cell's two interfaces", "chemical_potentials_against_the_elements_eV": {"Zn": -0.98, "S": -0.98, "Zr": -0.94, "Ge": -0.47}, "cells": [{"contact_face": "(010)", "contact_strains_percent": [1.0, -5.7], "area_angstrom2": 82.1, "formula": "Ge36S53Zn47Zr24", "electron_barrier_eV": 1.15, "hole_barrier_eV": 2.21, "interface_energy_J_per_m2": -0.06, "rough_electron_barriers_at_the_semiconductors_upper_and_lower_faces_from_the_field_in_its_middle_eV": [1.25, 1.05], "k_mesh": [4, 4, 1], "largest_force_eV_per_angstrom": 0.084, "relaxation_settled": true, "thickest_mixed_layer_angstrom": 0.0, "contact_atoms": 60, "contact_atoms_over_3.6_angstrom_from_the_semiconductors": 28, "structure_from_the_learned_potential": {"lattice_angstrom": [[7.62, 0.0, 0.0], [0.0, 10.776, 0.0], [-1.898, -5.125, 37.105]], "species": ["Ge", "Ge", "Ge", "Ge", "Ge", "Ge", "Ge", "Ge", "Ge", "Ge", "Ge", "Ge", "Zr", "Zr", "Zn", "Zn", "Zr", "Zr", "Zr", "Zr", "S", "S", "S", "S", "S", "S", "S", "S", "Zn", "Zn", "Zn", "Zn", "Zn", "Zn", "Zn", "Zn", "S", "S", "S", "S", "S", "S", "S", "S", "Zn", "Zn", "Zn", "Zn", "S", "S", "S", "S", "Zn", "Zn", "Zn", "Zn", "S", "S", "S", "S", "Zn", "Zn", "Zn", "Zn", "S", "S", "S", "S", "Zn", "Zn", "Zn", "Zn", "S", "S", "S", "S", "Zn", "Zn", "Zn", "Zn", "S", "S", "S", "S", "Zn", "Zn", "Zn", "Zn", "S", "S", "S", "S", "Zn", "Zn", "Zn", "Zn", "S", "S", "Zn", "Zn", "S", "S", "Zn", "Zn", "Zn", "Zn", "Zn", "Zn", "S", "S", "S", "S", "S", "S", "S", "S", "S", "Zr", "Zr", "Zr", "Zr", "Zn", "Zr", "Zr", "Ge", "Ge", "Ge", "Ge", "Ge", "Ge", "Ge", "Ge", "Ge", "Ge", "Ge", "Ge", "Zr", "Zr", "Zr", "Zr", "Zr", "Zr", "Ge", "Ge", "Ge", "Ge", "Ge", "Ge", "Ge", "Ge", "Ge", "Ge", "Ge", "Ge", "Zr", "Zr", "Zr", "Zr", "Zr", "Zr"], "cartesian_positions_angstrom": [[5.713, 11.022, -14.707], [1.904, 11.023, -14.707], [3.808, 9.192, -14.688], [7.618, 9.192, -14.688], [5.713, 7.354, -14.622], [1.903, 7.354, -14.624], [5.714, 3.749, -14.614], [1.904, 3.749, -14.615], [7.619, 5.536, -14.586], [3.81, 5.536, -14.586], [3.809, 1.989, -14.58], [7.619, 1.989, -14.58], [5.715, 9.36, -12.591], [1.905, 9.359, -12.592], [7.62, 7.378, -12.494], [3.81, 7.378, -12.494], [5.714, 5.389, -12.402], [1.904, 5.39, -12.403], [5.713, 1.982, -12.309], [1.903, 1.982, -12.309], [7.618, 10.842, -11.62], [3.808, 10.842, -11.62], [7.618, 3.792, -11.402], [3.808, 3.792, -11.402], [5.713, 6.545, -9.74], [1.904, 6.545, -9.74], [5.716, 1.61, -9.446], [1.907, 1.61, -9.446], [7.619, 5.239, -9.427], [3.809, 5.239, -9.427], [0.001, 0.336, -9.255], [3.811, 0.336, -9.255], [1.905, 8.01, -7.813], [5.715, 8.01, -7.813], [5.715, 2.777, -7.482], [1.905, 2.777, -7.482], [7.62, 9.382, -7.739], [3.81, 9.382, -7.739], [7.62, 4.071, -7.472], [3.81, 4.071, -7.472], [5.715, 6.808, -5.775], [5.715, 1.289, -5.704], [1.905, 6.808, -5.775], [1.905, 1.289, -5.704], [0.001, -0.069, -5.746], [0.001, 5.475, -5.647], [3.811, -0.069, -5.746], [3.811, 5.475, -5.647], [0.0, 9.429, -3.81], [0.0, 4.041, -3.81], [3.81, 9.429, -3.81], [3.81, 4.041, -3.81], [1.905, 2.694, -3.81], [1.905, 8.082, -3.81], [5.715, 2.694, -3.81], [5.715, 8.082, -3.81], [1.905, 1.347, -1.905], [1.905, 6.735, -1.905], [5.715, 1.347, -1.905], [5.715, 6.735, -1.905], [3.81, 5.388, -1.905], [3.81, 0.0, -1.905], [7.62, 5.388, -1.905], [7.62, 0.0, -1.905], [3.81, 4.041, 0.0], [3.81, 9.429, 0.0], [0.0, 4.041, 0.0], [0.0, 9.429, 0.0], [5.715, 8.082, 0.0], [5.715, 2.694, 0.0], [1.905, 8.082, 0.0], [1.905, 2.694, 0.0], [5.715, 6.735, 1.905], [5.715, 1.347, 1.905], [1.905, 6.735, 1.905], [1.905, 1.347, 1.905], [0.0, 0.0, 1.905], [0.0, 5.388, 1.905], [3.81, 0.0, 1.905], [3.81, 5.388, 1.905], [0.0, 9.429, 3.81], [0.0, 4.041, 3.81], [3.81, 9.429, 3.81], [3.81, 4.041, 3.81], [1.905, 2.694, 3.81], [1.905, 8.082, 3.81], [5.715, 2.694, 3.81], [5.715, 8.082, 3.81], [1.905, 1.448, 5.787], [1.899, 6.645, 5.682], [5.716, 1.448, 5.787], [5.722, 6.645, 5.682], [3.811, 5.304, 5.765], [3.811, 0.116, 5.638], [0.001, 5.287, 5.773], [0.001, 0.109, 5.643], [3.81, 9.39, 7.373], [7.62, 9.429, 7.421], [5.723, 8.134, 7.445], [1.896, 8.134, 7.445], [3.81, 4.039, 7.793], [7.62, 4.031, 7.808], [5.71, 2.642, 7.858], [1.91, 2.642, 7.858], [0.004, 5.797, 9.311], [3.814, 5.775, 9.331], [3.813, 10.485, 9.347], [7.622, 10.61, 9.364], [5.709, 7.082, 9.479], [1.92, 7.082, 9.479], [5.66, 1.044, 9.623], [1.964, 1.044, 9.624], [7.622, 9.385, 11.456], [3.812, 9.434, 11.487], [3.812, 5.567, 11.701], [7.621, 5.744, 11.708], [7.621, 2.384, 11.751], [5.697, 7.594, 12.35], [1.928, 7.594, 12.35], [1.766, 0.444, 12.406], [5.857, 0.441, 12.408], [3.814, 2.234, 12.478], [1.788, 4.077, 12.642], [5.835, 4.079, 12.645], [3.811, 7.629, 14.593], [7.621, 7.632, 14.608], [3.812, 0.432, 14.583], [1.905, 9.42, 14.602], [5.72, 9.419, 14.603], [7.621, 0.439, 14.654], [3.811, 4.033, 14.72], [5.719, 5.868, 14.729], [1.907, 5.867, 14.728], [1.893, 2.217, 14.728], [5.732, 2.218, 14.729], [7.622, 4.045, 14.794], [7.621, 5.865, 16.915], [7.621, 2.211, 16.937], [7.622, 9.419, 16.823], [3.811, 5.856, 16.889], [3.811, 2.208, 16.876], [3.811, 9.424, 16.801], [5.713, 4.035, 17.724], [5.714, 0.41, 17.718], [5.711, 7.661, 17.694], [1.911, 4.035, 17.725], [1.91, 0.41, 17.718], [1.914, 7.66, 17.694], [0.005, 4.035, 19.444], [0.005, 0.422, 19.441], [0.005, 7.66, 19.412], [3.815, 4.033, 19.438], [3.815, 0.424, 19.433], [3.815, 7.659, 19.409], [5.72, 2.216, 20.278], [5.72, 9.417, 20.3], [5.72, 5.868, 20.234], [1.911, 2.216, 20.278], [1.911, 9.417, 20.3], [1.911, 5.868, 20.234]]}, "structure_relaxed_in_r2scan": {"lattice_angstrom": [[7.62, 0.0, 0.0], [0.0, 10.776, 0.0], [-1.904, -5.192, 37.163]], "species": ["Ge", "Ge", "Ge", "Ge", "Ge", "Ge", "Ge", "Ge", "Ge", "Ge", "Ge", "Ge", "Zr", "Zr", "Zn", "Zn", "Zr", "Zr", "Zr", "Zr", "S", "S", "S", "S", "S", "S", "S", "S", "Zn", "Zn", "Zn", "Zn", "Zn", "Zn", "Zn", "Zn", "S", "S", "S", "S", "S", "S", "S", "S", "Zn", "Zn", "Zn", "Zn", "S", "S", "S", "S", "Zn", "Zn", "Zn", "Zn", "S", "S", "S", "S", "Zn", "Zn", "Zn", "Zn", "S", "S", "S", "S", "Zn", "Zn", "Zn", "Zn", "S", "S", "S", "S", "Zn", "Zn", "Zn", "Zn", "S", "S", "S", "S", "Zn", "Zn", "Zn", "Zn", "S", "S", "S", "S", "Zn", "Zn", "Zn", "Zn", "S", "S", "Zn", "Zn", "S", "S", "Zn", "Zn", "Zn", "Zn", "Zn", "Zn", "S", "S", "S", "S", "S", "S", "S", "S", "S", "Zr", "Zr", "Zr", "Zr", "Zn", "Zr", "Zr", "Ge", "Ge", "Ge", "Ge", "Ge", "Ge", "Ge", "Ge", "Ge", "Ge", "Ge", "Ge", "Zr", "Zr", "Zr", "Zr", "Zr", "Zr", "Ge", "Ge", "Ge", "Ge", "Ge", "Ge", "Ge", "Ge", "Ge", "Ge", "Ge", "Ge", "Zr", "Zr", "Zr", "Zr", "Zr", "Zr"], "cartesian_positions_angstrom": [[5.715, 11.089, -14.712], [1.905, 11.089, -14.713], [3.811, 9.247, -14.696], [7.62, 9.247, -14.696], [5.715, 7.438, -14.641], [1.905, 7.437, -14.639], [5.715, 3.845, -14.635], [1.905, 3.847, -14.637], [7.62, 5.662, -14.61], [3.811, 5.662, -14.61], [3.809, 2.077, -14.612], [7.621, 2.077, -14.612], [5.716, 9.409, -12.603], [1.906, 9.409, -12.604], [7.621, 7.485, -11.914], [3.811, 7.485, -11.914], [5.716, 5.538, -12.459], [1.906, 5.538, -12.458], [5.715, 2.065, -12.347], [1.905, 2.066, -12.347], [7.62, 10.97, -11.696], [3.81, 10.97, -11.696], [7.62, 3.873, -11.453], [3.81, 3.873, -11.453], [5.715, 6.502, -9.646], [1.905, 6.502, -9.645], [5.716, 1.635, -9.459], [1.906, 1.635, -9.46], [7.62, 5.176, -9.424], [3.81, 5.176, -9.424], [0.001, 0.355, -9.311], [3.811, 0.355, -9.311], [1.905, 8.021, -7.812], [5.715, 8.021, -7.812], [5.715, 2.756, -7.469], [1.905, 2.756, -7.469], [7.62, 9.404, -7.766], [3.81, 9.404, -7.766], [7.62, 4.042, -7.441], [3.81, 4.042, -7.441], [5.715, 6.813, -5.768], [5.715, 1.274, -5.688], [1.905, 6.813, -5.768], [1.905, 1.274, -5.688], [0.0, -0.076, -5.761], [0.0, 5.482, -5.649], [3.81, -0.076, -5.761], [3.81, 5.482, -5.649], [0.0, 9.429, -3.81], [0.0, 4.041, -3.81], [3.81, 9.429, -3.81], [3.81, 4.041, -3.81], [1.905, 2.694, -3.81], [1.905, 8.082, -3.81], [5.715, 2.694, -3.81], [5.715, 8.082, -3.81], [1.905, 1.347, -1.905], [1.905, 6.735, -1.905], [5.715, 1.347, -1.905], [5.715, 6.735, -1.905], [3.81, 5.388, -1.905], [3.81, 0.0, -1.905], [7.62, 5.388, -1.905], [7.62, 0.0, -1.905], [3.81, 4.041, 0.0], [3.81, 9.429, 0.0], [0.0, 4.041, 0.0], [0.0, 9.429, 0.0], [5.715, 8.082, 0.0], [5.715, 2.694, 0.0], [1.905, 8.082, 0.0], [1.905, 2.694, 0.0], [5.715, 6.735, 1.905], [5.715, 1.347, 1.905], [1.905, 6.735, 1.905], [1.905, 1.347, 1.905], [0.0, 0.0, 1.905], [0.0, 5.388, 1.905], [3.81, 0.0, 1.905], [3.81, 5.388, 1.905], [0.0, 9.429, 3.81], [0.0, 4.041, 3.81], [3.81, 9.429, 3.81], [3.81, 4.041, 3.81], [1.905, 2.694, 3.81], [1.905, 8.082, 3.81], [5.715, 2.694, 3.81], [5.715, 8.082, 3.81], [1.906, 1.444, 5.777], [1.9, 6.642, 5.675], [5.715, 1.444, 5.777], [5.72, 6.642, 5.675], [3.81, 5.304, 5.772], [3.81, 0.112, 5.646], [0.0, 5.29, 5.778], [0.0, 0.112, 5.642], [3.811, 9.386, 7.38], [7.62, 9.418, 7.402], [5.724, 8.128, 7.446], [1.897, 8.128, 7.445], [3.81, 4.04, 7.793], [7.62, 4.03, 7.803], [5.709, 2.64, 7.853], [1.912, 2.64, 7.853], [0.001, 5.783, 9.335], [3.811, 5.774, 9.345], [3.811, 10.479, 9.366], [7.621, 10.593, 9.359], [5.708, 7.07, 9.475], [1.914, 7.07, 9.475], [5.664, 1.048, 9.596], [1.958, 1.047, 9.596], [7.621, 9.425, 11.45], [3.811, 9.441, 11.522], [3.811, 5.635, 11.737], [7.621, 5.757, 11.725], [7.621, 2.415, 11.774], [5.685, 7.611, 12.347], [1.937, 7.611, 12.346], [1.796, 0.528, 12.438], [5.826, 0.528, 12.439], [3.811, 2.287, 11.924], [1.811, 4.066, 12.647], [5.811, 4.066, 12.648], [3.811, 7.652, 14.615], [7.621, 7.66, 14.614], [3.811, 0.495, 14.592], [1.91, 9.45, 14.606], [5.712, 9.45, 14.606], [7.621, 0.46, 14.683], [3.811, 4.039, 14.727], [5.713, 5.884, 14.732], [1.909, 5.884, 14.732], [1.905, 2.239, 14.738], [5.717, 2.239, 14.738], [7.621, 4.066, 14.802], [7.621, 5.881, 16.93], [7.621, 2.242, 16.952], [7.621, 9.443, 16.86], [3.811, 5.879, 16.904], [3.811, 2.241, 16.904], [3.811, 9.448, 16.825], [5.711, 4.058, 17.755], [5.711, 0.442, 17.751], [5.71, 7.68, 17.726], [1.911, 4.058, 17.755], [1.911, 0.442, 17.751], [1.912, 7.68, 17.726], [0.001, 4.053, 19.466], [0.001, 0.451, 19.462], [0.001, 7.672, 19.432], [3.811, 4.055, 19.463], [3.811, 0.448, 19.46], [3.811, 7.673, 19.431], [5.716, 2.242, 20.3], [5.718, 9.442, 20.318], [5.715, 5.878, 20.271], [1.906, 2.242, 20.3], [1.905, 9.442, 20.318], [1.907, 5.878, 20.271]]}}, {"contact_face": "(010)", "contact_strains_percent": [-0.0, -4.8], "area_angstrom2": 82.1, "formula": "Ge48S55Zn49Zr30", "electron_barrier_eV": 1.24, "hole_barrier_eV": 2.12, "interface_energy_J_per_m2": 0.0, "k_mesh": [4, 4, 1], "largest_force_eV_per_angstrom": 0.038, "relaxation_settled": true, "thickest_mixed_layer_angstrom": 0.0, "contact_atoms": 78, "contact_atoms_over_3.6_angstrom_from_the_semiconductors": 50, "structure_from_the_learned_potential": {"lattice_angstrom": [[7.62, 0.0, 0.0], [0.0, 10.776, 0.0], [1.912, 1.55, 41.905]], "species": ["Ge", "Ge", "Ge", "Ge", "Ge", "Ge", "Ge", "Ge", "Ge", "Ge", "Ge", "Ge", "Zr", "Zr", "Zr", "Zr", "Zr", "Zr", "S", "S", "S", "S", "S", "S", "Zn", "Zn", "Zn", "Zn", "Zn", "Zn", "S", "S", "S", "S", "Zn", "Zn", "S", "S", "Zn", "Zn", "Zn", "Zn", "S", "S", "S", "S", "S", "S", "Zn", "Zn", "Zn", "Zn", "S", "S", "S", "S", "Zn", "Zn", "Zn", "Zn", "S", "S", "S", "S", "Zn", "Zn", "Zn", "Zn", "S", "S", "S", "S", "Zn", "Zn", "Zn", "Zn", "S", "S", "S", "S", "Zn", "Zn", "Zn", "Zn", "S", "S", "S", "S", "Zn", "Zn", "Zn", "Zn", "S", "S", "S", "S", "Zn", "Zn", "Zn", "Zn", "S", "S", "Zn", "Zn", "S", "S", "Zn", "Zn", "Zn", "Zn", "Zn", "Zn", "S", "S", "S", "S", "S", "S", "S", "S", "S", "Zr", "Zr", "Zr", "Zr", "Zn", "Zr", "Zr", "Ge", "Ge", "Ge", "Ge", "Ge", "Ge", "Ge", "Ge", "Ge", "Ge", "Ge", "Ge", "Zr", "Zr", "Zr", "Zr", "Zr", "Zr", "Ge", "Ge", "Ge", "Ge", "Ge", "Ge", "Ge", "Ge", "Ge", "Ge", "Ge", "Ge", "Zr", "Zr", "Zr", "Zr", "Zr", "Zr", "Ge", "Ge", "Ge", "Ge", "Ge", "Ge", "Ge", "Ge", "Ge", "Ge", "Ge", "Ge", "Zr", "Zr", "Zr", "Zr", "Zr", "Zr"], "cartesian_positions_angstrom": [[5.712, 9.661, -16.444], [1.902, 9.661, -16.444], [1.901, 2.507, -16.371], [5.711, 2.507, -16.37], [5.711, 6.036, -16.355], [1.901, 6.036, -16.355], [1.904, 0.694, -14.671], [5.713, 0.693, -14.67], [5.714, 7.854, -14.664], [1.904, 7.854, -14.664], [1.904, 4.261, -14.543], [5.714, 4.262, -14.542], [3.809, 9.676, -13.931], [7.619, 9.676, -13.931], [7.619, 2.451, -13.782], [3.809, 2.451, -13.782], [3.81, 6.065, -13.769], [7.62, 6.065, -13.769], [3.806, 0.54, -12.005], [7.619, 0.54, -12.005], [3.81, 8.086, -11.949], [0.0, 8.086, -11.949], [7.622, 4.215, -11.688], [3.81, 4.215, -11.688], [1.906, 6.812, -11.688], [5.716, 6.811, -11.689], [1.907, 2.595, -11.566], [5.717, 2.602, -11.565], [3.814, 0.32, -9.596], [0.003, 0.32, -9.596], [5.718, 1.618, -9.418], [1.908, 1.617, -9.416], [5.715, 6.415, -9.412], [1.905, 6.415, -9.412], [7.62, 5.125, -9.41], [3.809, 5.125, -9.41], [3.811, 9.471, -7.868], [7.62, 9.471, -7.868], [5.716, 8.093, -7.766], [1.906, 8.093, -7.766], [5.716, 2.706, -7.4], [1.906, 2.707, -7.4], [3.81, 3.987, -7.431], [7.62, 3.987, -7.431], [5.715, 6.826, -5.763], [5.715, 1.237, -5.651], [1.906, 6.826, -5.763], [1.905, 1.237, -5.65], [-0.0, -0.101, -5.789], [0.001, 5.479, -5.661], [3.81, -0.101, -5.789], [3.811, 5.478, -5.661], [0.0, 9.429, -3.81], [0.0, 4.041, -3.81], [3.81, 9.429, -3.81], [3.81, 4.041, -3.81], [1.905, 2.694, -3.81], [1.905, 8.082, -3.81], [5.715, 2.694, -3.81], [5.715, 8.082, -3.81], [1.905, 1.347, -1.905], [1.905, 6.735, -1.905], [5.715, 1.347, -1.905], [5.715, 6.735, -1.905], [3.81, 5.388, -1.905], [3.81, 0.0, -1.905], [7.62, 5.388, -1.905], [7.62, 0.0, -1.905], [3.81, 4.041, 0.0], [3.81, 9.429, 0.0], [0.0, 4.041, 0.0], [0.0, 9.429, 0.0], [5.715, 8.082, 0.0], [5.715, 2.694, 0.0], [1.905, 8.082, 0.0], [1.905, 2.694, 0.0], [5.715, 6.735, 1.905], [5.715, 1.347, 1.905], [1.905, 6.735, 1.905], [1.905, 1.347, 1.905], [0.0, 0.0, 1.905], [0.0, 5.388, 1.905], [3.81, 0.0, 1.905], [3.81, 5.388, 1.905], [0.0, 9.429, 3.81], [0.0, 4.041, 3.81], [3.81, 9.429, 3.81], [3.81, 4.041, 3.81], [1.905, 2.694, 3.81], [1.905, 8.082, 3.81], [5.715, 2.694, 3.81], [5.715, 8.082, 3.81], [1.906, 1.447, 5.788], [1.912, 6.644, 5.683], [5.714, 1.447, 5.788], [5.709, 6.644, 5.683], [3.811, 5.286, 5.771], [3.81, 0.108, 5.642], [0.001, 5.304, 5.763], [0.001, 0.114, 5.637], [7.619, 9.389, 7.374], [3.81, 9.428, 7.423], [1.913, 8.134, 7.446], [5.706, 8.133, 7.446], [7.62, 4.037, 7.792], [3.81, 4.029, 7.807], [1.9, 2.639, 7.858], [5.72, 2.639, 7.858], [3.813, 5.795, 9.309], [0.003, 5.773, 9.328], [0.003, 10.483, 9.348], [3.812, 10.608, 9.365], [1.898, 7.08, 9.48], [5.729, 7.08, 9.48], [1.849, 1.042, 9.624], [5.774, 1.041, 9.626], [3.812, 9.378, 11.456], [7.621, 9.43, 11.489], [7.621, 5.56, 11.698], [3.811, 5.736, 11.705], [3.811, 2.374, 11.751], [5.738, 7.588, 12.349], [1.887, 7.588, 12.35], [5.574, 0.434, 12.41], [2.048, 0.432, 12.412], [0.004, 2.224, 12.481], [5.597, 4.068, 12.637], [2.025, 4.07, 12.64], [7.62, 7.621, 14.594], [7.621, 0.42, 14.589], [3.811, 7.624, 14.609], [5.715, 9.41, 14.609], [1.909, 9.409, 14.61], [3.811, 0.426, 14.658], [7.62, 4.026, 14.713], [5.717, 5.859, 14.723], [1.909, 5.859, 14.724], [5.702, 2.21, 14.725], [1.922, 2.211, 14.726], [3.812, 4.038, 14.785], [7.621, 5.844, 16.884], [3.811, 5.853, 16.91], [7.621, 9.411, 16.815], [3.812, 9.407, 16.837], [7.621, 2.207, 16.875], [3.811, 2.21, 16.931], [5.724, 7.638, 17.699], [1.9, 7.638, 17.699], [5.722, 0.414, 17.699], [1.903, 0.413, 17.698], [5.722, 4.028, 17.698], [1.902, 4.028, 17.697], [5.721, 5.827, 19.455], [1.908, 5.827, 19.454], [5.721, 9.414, 19.468], [1.908, 9.413, 19.468], [5.72, 2.224, 19.455], [1.909, 2.224, 19.454], [3.813, 7.617, 20.267], [0.004, 7.617, 20.269], [3.813, 0.431, 20.272], [0.004, 0.431, 20.272], [3.813, 4.026, 20.259], [0.004, 4.026, 20.259], [5.719, 7.613, 22.461], [1.909, 7.613, 22.461], [5.719, 0.432, 22.464], [1.909, 0.432, 22.464], [5.719, 4.03, 22.453], [1.909, 4.03, 22.453], [3.815, 5.821, 22.486], [0.005, 5.82, 22.488], [3.815, 9.408, 22.494], [0.006, 9.409, 22.496], [3.815, 2.234, 22.485], [0.005, 2.234, 22.486], [5.717, 5.822, 24.687], [1.908, 5.822, 24.687], [5.718, 9.393, 24.689], [1.908, 9.393, 24.689], [5.718, 2.25, 24.677], [1.908, 2.25, 24.677]]}, "structure_relaxed_in_r2scan": {"lattice_angstrom": [[7.62, 0.0, 0.0], [0.0, 10.776, 0.0], [1.906, 1.553, 41.916]], "species": ["Ge", "Ge", "Ge", "Ge", "Ge", "Ge", "Ge", "Ge", "Ge", "Ge", "Ge", "Ge", "Zr", "Zr", "Zr", "Zr", "Zr", "Zr", "S", "S", "S", "S", "S", "S", "Zn", "Zn", "Zn", "Zn", "Zn", "Zn", "S", "S", "S", "S", "Zn", "Zn", "S", "S", "Zn", "Zn", "Zn", "Zn", "S", "S", "S", "S", "S", "S", "Zn", "Zn", "Zn", "Zn", "S", "S", "S", "S", "Zn", "Zn", "Zn", "Zn", "S", "S", "S", "S", "Zn", "Zn", "Zn", "Zn", "S", "S", "S", "S", "Zn", "Zn", "Zn", "Zn", "S", "S", "S", "S", "Zn", "Zn", "Zn", "Zn", "S", "S", "S", "S", "Zn", "Zn", "Zn", "Zn", "S", "S", "S", "S", "Zn", "Zn", "Zn", "Zn", "S", "S", "Zn", "Zn", "S", "S", "Zn", "Zn", "Zn", "Zn", "Zn", "Zn", "S", "S", "S", "S", "S", "S", "S", "S", "S", "Zr", "Zr", "Zr", "Zr", "Zn", "Zr", "Zr", "Ge", "Ge", "Ge", "Ge", "Ge", "Ge", "Ge", "Ge", "Ge", "Ge", "Ge", "Ge", "Zr", "Zr", "Zr", "Zr", "Zr", "Zr", "Ge", "Ge", "Ge", "Ge", "Ge", "Ge", "Ge", "Ge", "Ge", "Ge", "Ge", "Ge", "Zr", "Zr", "Zr", "Zr", "Zr", "Zr", "Ge", "Ge", "Ge", "Ge", "Ge", "Ge", "Ge", "Ge", "Ge", "Ge", "Ge", "Ge", "Zr", "Zr", "Zr", "Zr", "Zr", "Zr"], "cartesian_positions_angstrom": [[5.714, 9.662, -16.435], [1.904, 9.663, -16.436], [1.904, 2.53, -16.348], [5.714, 2.531, -16.348], [5.714, 6.011, -16.331], [1.904, 6.012, -16.331], [1.904, 0.693, -14.662], [5.714, 0.693, -14.662], [5.714, 7.843, -14.663], [1.904, 7.844, -14.663], [1.904, 4.256, -14.485], [5.714, 4.256, -14.484], [3.809, 9.669, -13.912], [7.619, 9.669, -13.912], [7.619, 2.443, -13.806], [3.809, 2.443, -13.806], [3.809, 6.065, -13.793], [7.619, 6.065, -13.793], [3.808, 0.505, -12.008], [7.621, 0.505, -12.008], [3.81, 8.067, -11.929], [-0.001, 8.067, -11.929], [7.62, 4.232, -11.649], [3.809, 4.232, -11.649], [1.904, 6.797, -11.677], [5.714, 6.796, -11.677], [1.904, 2.63, -11.572], [5.714, 2.632, -11.572], [3.81, 0.314, -9.611], [-0.0, 0.314, -9.611], [5.714, 1.616, -9.436], [1.904, 1.616, -9.435], [5.714, 6.425, -9.396], [1.904, 6.426, -9.396], [7.619, 5.13, -9.396], [3.809, 5.13, -9.396], [3.81, 9.479, -7.856], [7.619, 9.479, -7.856], [5.714, 8.108, -7.771], [1.905, 8.108, -7.771], [5.714, 2.698, -7.421], [1.904, 2.698, -7.421], [3.81, 3.98, -7.424], [7.619, 3.98, -7.424], [5.715, 6.826, -5.762], [5.714, 1.241, -5.653], [1.905, 6.826, -5.762], [1.905, 1.241, -5.653], [-0.0, -0.094, -5.794], [-0.0, 5.482, -5.666], [3.81, -0.094, -5.794], [3.81, 5.482, -5.666], [0.0, 9.429, -3.81], [0.0, 4.041, -3.81], [3.81, 9.429, -3.81], [3.81, 4.041, -3.81], [1.905, 2.694, -3.81], [1.905, 8.082, -3.81], [5.715, 2.694, -3.81], [5.715, 8.082, -3.81], [1.905, 1.347, -1.905], [1.905, 6.735, -1.905], [5.715, 1.347, -1.905], [5.715, 6.735, -1.905], [3.81, 5.388, -1.905], [3.81, 0.0, -1.905], [7.62, 5.388, -1.905], [7.62, 0.0, -1.905], [3.81, 4.041, 0.0], [3.81, 9.429, 0.0], [0.0, 4.041, 0.0], [0.0, 9.429, 0.0], [5.715, 8.082, 0.0], [5.715, 2.694, 0.0], [1.905, 8.082, 0.0], [1.905, 2.694, 0.0], [5.715, 6.735, 1.905], [5.715, 1.347, 1.905], [1.905, 6.735, 1.905], [1.905, 1.347, 1.905], [0.0, 0.0, 1.905], [0.0, 5.388, 1.905], [3.81, 0.0, 1.905], [3.81, 5.388, 1.905], [0.0, 9.429, 3.81], [0.0, 4.041, 3.81], [3.81, 9.429, 3.81], [3.81, 4.041, 3.81], [1.905, 2.694, 3.81], [1.905, 8.082, 3.81], [5.715, 2.694, 3.81], [5.715, 8.082, 3.81], [1.904, 1.442, 5.779], [1.911, 6.641, 5.679], [5.716, 1.442, 5.779], [5.708, 6.641, 5.679], [3.81, 5.286, 5.776], [3.81, 0.112, 5.637], [-0.0, 5.303, 5.769], [0.0, 0.111, 5.642], [7.62, 9.386, 7.381], [3.81, 9.42, 7.402], [1.913, 8.129, 7.445], [5.706, 8.129, 7.445], [7.62, 4.037, 7.793], [3.81, 4.025, 7.804], [1.897, 2.636, 7.853], [5.723, 2.635, 7.853], [3.81, 5.776, 9.328], [0.0, 5.767, 9.341], [-0.0, 10.474, 9.367], [3.809, 10.591, 9.359], [1.896, 7.063, 9.472], [5.724, 7.063, 9.472], [1.849, 1.046, 9.607], [5.769, 1.045, 9.606], [3.81, 9.401, 11.439], [7.62, 9.416, 11.52], [7.62, 5.614, 11.735], [3.81, 5.729, 11.713], [3.81, 2.394, 11.766], [5.75, 7.588, 12.337], [1.869, 7.588, 12.337], [5.603, 0.495, 12.439], [2.017, 0.494, 12.439], [0.0, 2.255, 11.992], [5.618, 4.045, 12.644], [2.001, 4.045, 12.644], [7.62, 7.631, 14.607], [7.62, 0.466, 14.587], [3.81, 7.634, 14.597], [5.72, 9.422, 14.606], [1.9, 9.422, 14.606], [3.81, 0.427, 14.67], [7.62, 4.011, 14.719], [5.72, 5.859, 14.728], [1.9, 5.859, 14.728], [5.71, 2.216, 14.736], [1.91, 2.216, 14.736], [3.81, 4.049, 14.788], [7.62, 5.85, 16.907], [3.81, 5.849, 16.924], [7.62, 9.42, 16.84], [3.81, 9.42, 16.857], [7.62, 2.22, 16.904], [3.81, 2.222, 16.965], [5.718, 7.642, 17.706], [1.903, 7.642, 17.706], [5.722, 0.422, 17.693], [1.899, 0.422, 17.693], [5.723, 4.036, 17.705], [1.898, 4.037, 17.705], [5.717, 5.835, 19.462], [1.903, 5.836, 19.462], [5.717, 9.424, 19.464], [1.904, 9.424, 19.464], [5.717, 2.226, 19.456], [1.904, 2.226, 19.456], [3.81, 7.629, 20.264], [0.0, 7.63, 20.273], [3.81, 0.438, 20.283], [0.001, 0.438, 20.284], [3.81, 4.028, 20.258], [0.0, 4.029, 20.26], [5.713, 7.624, 22.476], [1.908, 7.624, 22.476], [5.717, 0.438, 22.487], [1.904, 0.438, 22.487], [5.717, 4.03, 22.466], [1.904, 4.03, 22.466], [3.81, 5.826, 22.492], [0.001, 5.833, 22.494], [3.81, 9.418, 22.516], [0.001, 9.411, 22.518], [3.81, 2.238, 22.507], [0.001, 2.238, 22.51], [5.715, 5.825, 24.67], [1.906, 5.825, 24.67], [5.714, 9.402, 24.725], [1.907, 9.402, 24.725], [5.717, 2.249, 24.716], [1.904, 2.249, 24.716]]}}, {"contact_face": "(010)", "contact_strains_percent": [6.6, 0.4], "area_angstrom2": 61.6, "formula": "Ge32S44Zn37Zr21", "electron_barrier_eV": 1.1, "hole_barrier_eV": 2.26, "interface_energy_J_per_m2": 0.18, "rough_electron_barriers_at_the_semiconductors_upper_and_lower_faces_from_the_field_in_its_middle_eV": [0.28, 1.91], "k_mesh": [6, 2, 1], "largest_force_eV_per_angstrom": 0.07, "relaxation_settled": true, "thickest_mixed_layer_angstrom": 0.8, "contact_atoms": 53, "contact_atoms_over_3.6_angstrom_from_the_semiconductors": 35, "structure_from_the_learned_potential": {"lattice_angstrom": [[0.0, 5.388, 0.0], [-11.43, 0.0, 0.0], [1.94, -2.459, 43.036]], "species": ["Ge", "Ge", "Ge", "Ge", "Ge", "Ge", "Ge", "Ge", "Zr", "Zr", "S", "Zr", "S", "Zr", "S", "Zn", "S", "S", "S", "S", "S", "Zn", "Zn", "Zn", "Zn", "Zn", "Zn", "S", "S", "S", "S", "S", "S", "Zn", "Zn", "Zn", "S", "S", "S", "Zn", "Zn", "Zn", "S", "S", "S", "Zn", "Zn", "Zn", "S", "S", "S", "Zn", "Zn", "Zn", "S", "S", "S", "Zn", "Zn", "Zn", "S", "S", "S", "Zn", "Zn", "Zn", "S", "S", "S", "Zn", "Zn", "Zn", "S", "S", "S", "Zn", "Zn", "Zn", "Zn", "S", "Zn", "Zn", "S", "S", "Zn", "S", "S", "Zn", "Zn", "Zr", "S", "S", "S", "S", "Zr", "Zr", "Zr", "Zr", "Ge", "Ge", "Ge", "Ge", "Ge", "Ge", "Ge", "Ge", "Zr", "Zr", "Zr", "Zr", "Ge", "Ge", "Ge", "Ge", "Ge", "Ge", "Ge", "Ge", "Zr", "Zr", "Zr", "Zr", "Ge", "Ge", "Ge", "Ge", "Ge", "Ge", "Ge", "Ge", "Zr", "Zr", "Zr", "Zr"], "cartesian_positions_angstrom": [[-3.666, 0.822, -15.312], [-9.649, 0.895, -15.298], [-9.729, 3.551, -15.298], [-0.972, 3.56, -15.263], [-1.026, 0.877, -15.247], [-3.837, 3.646, -15.079], [-6.956, 0.887, -15.026], [-6.699, 3.547, -14.953], [-11.05, 2.205, -13.141], [-8.65, 4.889, -13.07], [-4.109, 1.092, -13.066], [-2.162, 4.844, -13.02], [-8.648, 2.19, -12.292], [-6.159, 2.332, -12.225], [-11.114, 4.843, -12.083], [-2.12, 2.19, -11.709], [-6.767, 4.775, -11.496], [-3.753, 3.803, -11.31], [-5.676, 1.537, -9.605], [-1.914, 1.218, -9.568], [-9.526, 1.366, -9.442], [-3.899, 5.356, -9.531], [-7.587, 0.176, -9.353], [-11.34, 5.443, -9.465], [-1.932, 2.66, -7.69], [-9.524, 2.668, -7.587], [-5.695, 2.756, -7.62], [-7.618, 4.051, -7.611], [-3.796, 4.066, -7.605], [-0.019, 3.992, -7.668], [-1.898, 1.358, -5.736], [-9.534, 1.33, -5.678], [-5.711, 1.362, -5.734], [-11.442, -0.022, -5.749], [-7.615, 0.01, -5.711], [-3.802, 0.019, -5.704], [-11.43, 4.041, -3.81], [-7.62, 4.041, -3.81], [-3.81, 4.041, -3.81], [-9.525, 2.694, -3.81], [-5.715, 2.694, -3.81], [-1.905, 2.694, -3.81], [-9.525, 1.347, -1.905], [-5.715, 1.347, -1.905], [-1.905, 1.347, -1.905], [-7.62, 0.0, -1.905], [-3.81, 0.0, -1.905], [-11.43, 0.0, -1.905], [-7.62, 4.041, 0.0], [-3.81, 4.041, 0.0], [-11.43, 4.041, 0.0], [-5.715, 2.694, 0.0], [-1.905, 2.694, 0.0], [-9.525, 2.694, 0.0], [-5.715, 1.347, 1.905], [-1.905, 1.347, 1.905], [-9.525, 1.347, 1.905], [-3.81, 0.0, 1.905], [-11.43, 0.0, 1.905], [-7.62, 0.0, 1.905], [-3.81, 4.041, 3.81], [-11.43, 4.041, 3.81], [-7.62, 4.041, 3.81], [-1.905, 2.694, 3.81], [-9.525, 2.694, 3.81], [-5.715, 2.694, 3.81], [-1.879, 1.343, 5.74], [-9.538, 1.372, 5.793], [-5.726, 1.332, 5.691], [-11.408, -0.017, 5.702], [-7.648, 0.001, 5.689], [-3.802, 0.016, 5.676], [-3.799, 4.025, 7.574], [-7.636, 4.046, 7.611], [-11.417, 4.05, 7.7], [-5.727, 2.708, 7.548], [-1.916, 2.704, 7.614], [-9.495, 2.673, 7.745], [0.0, 0.337, 9.237], [-5.665, 1.233, 9.358], [-3.738, 5.332, 9.462], [-7.639, 5.368, 9.526], [-1.946, 1.448, 9.604], [-9.511, 1.392, 9.786], [-5.466, 2.602, 11.126], [-7.433, 3.818, 11.244], [-3.836, 4.224, 11.499], [-2.407, 2.456, 11.744], [-9.259, 2.509, 11.966], [-6.127, 4.843, 13.182], [-4.906, 1.616, 13.258], [-10.594, 3.785, 13.276], [-1.496, 1.153, 13.275], [-8.087, 1.016, 13.35], [-3.308, 0.28, 15.01], [-0.487, 2.569, 15.172], [-9.188, 4.998, 15.218], [-6.5, 2.201, 15.239], [-3.368, 2.928, 15.729], [-6.24, 4.9, 15.848], [-0.537, 5.263, 15.89], [-9.209, 2.337, 15.904], [-4.769, 1.204, 17.338], [-7.748, 3.769, 17.591], [-1.947, 3.921, 17.587], [-10.567, 1.121, 17.684], [-4.825, 3.878, 18.216], [-2.006, 1.217, 18.231], [-7.668, 1.088, 18.254], [-10.572, 3.827, 18.294], [-9.105, 5.185, 20.423], [-6.247, 2.488, 20.39], [-3.404, 5.225, 20.397], [-0.584, 2.521, 20.427], [-0.571, 5.225, 20.435], [-9.1, 2.487, 20.435], [-6.227, 5.191, 20.407], [-3.42, 2.532, 20.404], [-10.564, 1.151, 22.574], [-7.651, 3.833, 22.57], [-4.813, 1.156, 22.586], [-2.013, 3.873, 22.589], [-10.566, 3.844, 23.244], [-7.654, 1.142, 23.257], [-4.822, 3.845, 23.321], [-2.002, 1.18, 23.324], [-9.114, 5.187, 24.898], [-6.248, 2.483, 25.012], [-3.418, 5.197, 25.042], [-0.597, 2.552, 25.003], [-9.134, 2.493, 25.593], [-6.249, 5.177, 25.707], [-3.472, 2.486, 25.844], [-0.527, 5.254, 25.67]]}, "structure_relaxed_in_r2scan": {"lattice_angstrom": [[0.0, 5.388, 0.0], [-11.43, 0.0, 0.0], [1.939, -2.487, 43.057]], "species": ["Ge", "Ge", "Ge", "Ge", "Ge", "Ge", "Ge", "Ge", "Zr", "Zr", "S", "Zr", "S", "Zr", "S", "Zn", "S", "S", "S", "S", "S", "Zn", "Zn", "Zn", "Zn", "Zn", "Zn", "S", "S", "S", "S", "S", "S", "Zn", "Zn", "Zn", "S", "S", "S", "Zn", "Zn", "Zn", "S", "S", "S", "Zn", "Zn", "Zn", "S", "S", "S", "Zn", "Zn", "Zn", "S", "S", "S", "Zn", "Zn", "Zn", "S", "S", "S", "Zn", "Zn", "Zn", "S", "S", "S", "Zn", "Zn", "Zn", "S", "S", "S", "Zn", "Zn", "Zn", "Zn", "S", "Zn", "Zn", "S", "S", "Zn", "S", "S", "Zn", "Zn", "Zr", "S", "S", "S", "S", "Zr", "Zr", "Zr", "Zr", "Ge", "Ge", "Ge", "Ge", "Ge", "Ge", "Ge", "Ge", "Zr", "Zr", "Zr", "Zr", "Ge", "Ge", "Ge", "Ge", "Ge", "Ge", "Ge", "Ge", "Zr", "Zr", "Zr", "Zr", "Ge", "Ge", "Ge", "Ge", "Ge", "Ge", "Ge", "Ge", "Zr", "Zr", "Zr", "Zr"], "cartesian_positions_angstrom": [[-3.641, 0.78, -15.297], [-9.632, 0.904, -15.285], [-9.762, 3.572, -15.286], [-0.957, 3.552, -15.25], [-1.023, 0.89, -15.23], [-3.847, 3.627, -15.038], [-6.968, 0.914, -15.014], [-6.674, 3.552, -14.952], [-11.06, 2.204, -13.129], [-8.674, 4.885, -13.064], [-4.102, 1.082, -13.072], [-2.156, 4.817, -13.018], [-8.656, 2.183, -12.26], [-6.198, 2.38, -12.322], [-11.134, 4.835, -12.04], [-2.102, 2.208, -11.691], [-6.773, 4.773, -11.518], [-3.745, 3.807, -11.3], [-5.673, 1.529, -9.6], [-1.916, 1.225, -9.555], [-9.515, 1.344, -9.414], [-3.907, 5.356, -9.537], [-7.566, 0.16, -9.382], [-11.344, 5.438, -9.479], [-1.933, 2.664, -7.693], [-9.516, 2.672, -7.589], [-5.692, 2.738, -7.639], [-7.61, 4.046, -7.603], [-3.798, 4.062, -7.592], [-0.017, 3.988, -7.656], [-1.897, 1.357, -5.725], [-9.532, 1.331, -5.667], [-5.71, 1.362, -5.72], [-11.439, -0.019, -5.763], [-7.613, 0.012, -5.724], [-3.802, 0.023, -5.715], [-11.43, 4.041, -3.81], [-7.62, 4.041, -3.81], [-3.81, 4.041, -3.81], [-9.525, 2.694, -3.81], [-5.715, 2.694, -3.81], [-1.905, 2.694, -3.81], [-9.525, 1.347, -1.905], [-5.715, 1.347, -1.905], [-1.905, 1.347, -1.905], [-7.62, 0.0, -1.905], [-3.81, 0.0, -1.905], [-11.43, 0.0, -1.905], [-7.62, 4.041, 0.0], [-3.81, 4.041, 0.0], [-11.43, 4.041, 0.0], [-5.715, 2.694, 0.0], [-1.905, 2.694, 0.0], [-9.525, 2.694, 0.0], [-5.715, 1.347, 1.905], [-1.905, 1.347, 1.905], [-9.525, 1.347, 1.905], [-3.81, 0.0, 1.905], [-11.43, 0.0, 1.905], [-7.62, 0.0, 1.905], [-3.81, 4.041, 3.81], [-11.43, 4.041, 3.81], [-7.62, 4.041, 3.81], [-1.905, 2.694, 3.81], [-9.525, 2.694, 3.81], [-5.715, 2.694, 3.81], [-1.878, 1.344, 5.733], [-9.536, 1.369, 5.777], [-5.721, 1.331, 5.684], [-11.407, -0.021, 5.711], [-7.644, 0.002, 5.694], [-3.798, 0.018, 5.681], [-3.796, 4.022, 7.561], [-7.628, 4.037, 7.595], [-11.412, 4.042, 7.691], [-5.721, 2.701, 7.553], [-1.916, 2.697, 7.626], [-9.484, 2.664, 7.746], [0.014, 0.321, 9.252], [-5.665, 1.22, 9.344], [-3.722, 5.332, 9.455], [-7.639, 5.354, 9.524], [-1.924, 1.441, 9.598], [-9.496, 1.384, 9.751], [-5.472, 2.594, 11.117], [-7.422, 3.814, 11.231], [-3.821, 4.21, 11.459], [-2.399, 2.468, 11.783], [-9.24, 2.531, 12.016], [-6.105, 4.888, 13.165], [-4.896, 1.651, 13.237], [-10.655, 3.806, 13.205], [-1.517, 1.099, 13.273], [-8.083, 1.021, 13.333], [-3.328, 0.247, 15.036], [-0.482, 2.543, 15.125], [-9.232, 5.006, 15.211], [-6.541, 2.226, 15.187], [-3.379, 2.902, 15.728], [-6.23, 4.927, 15.824], [-0.569, 5.24, 15.904], [-9.222, 2.365, 15.889], [-4.818, 1.207, 17.366], [-7.722, 3.802, 17.557], [-1.97, 3.898, 17.61], [-10.558, 1.123, 17.66], [-4.833, 3.885, 18.243], [-1.99, 1.197, 18.245], [-7.656, 1.111, 18.254], [-10.581, 3.833, 18.297], [-9.119, 5.183, 20.417], [-6.238, 2.497, 20.394], [-3.425, 5.223, 20.413], [-0.576, 2.514, 20.43], [-0.581, 5.212, 20.444], [-9.085, 2.499, 20.436], [-6.229, 5.205, 20.432], [-3.411, 2.52, 20.425], [-10.553, 1.169, 22.568], [-7.665, 3.852, 22.572], [-4.833, 1.165, 22.596], [-2.001, 3.868, 22.589], [-10.56, 3.863, 23.228], [-7.675, 1.156, 23.265], [-4.816, 3.857, 23.331], [-2.002, 1.168, 23.305], [-9.126, 5.196, 24.975], [-6.255, 2.506, 25.064], [-3.418, 5.208, 25.098], [-0.582, 2.528, 25.004], [-9.13, 2.504, 25.616], [-6.259, 5.202, 25.736], [-3.452, 2.508, 25.866], [-0.557, 5.232, 25.713]]}}, {"contact_face": "(110)", "contact_strains_percent": [-3.0, -4.8], "area_angstrom2": 82.1, "formula": "Ge35S58Zn51Zr24", "electron_barrier_eV": 1.24, "hole_barrier_eV": 2.12, "interface_energy_J_per_m2": 0.21, "rough_electron_barriers_at_the_semiconductors_upper_and_lower_faces_from_the_field_in_its_middle_eV": [1.06, 1.42], "k_mesh": [4, 4, 1], "largest_force_eV_per_angstrom": 0.171, "relaxation_settled": true, "thickest_mixed_layer_angstrom": 1.7, "contact_atoms": 59, "contact_atoms_over_3.6_angstrom_from_the_semiconductors": 32, "structure_from_the_learned_potential": {"lattice_angstrom": [[7.62, 0.0, 0.0], [0.0, 10.776, 0.0], [0.948, 4.179, 39.118]], "species": ["Ge", "Ge", "Ge", "Ge", "Ge", "Ge", "Ge", "Ge", "Ge", "Ge", "Ge", "Ge", "Zr", "Zr", "Zr", "Zr", "Zr", "Zr", "S", "S", "S", "S", "S", "Zn", "S", "Zn", "S", "Zn", "S", "Zn", "Zn", "S", "Zn", "S", "S", "S", "Zn", "Zn", "S", "S", "Zn", "Zn", "Zn", "Zn", "Zn", "S", "Zn", "S", "S", "S", "S", "S", "S", "S", "Zn", "Zn", "Zn", "Zn", "S", "S", "S", "S", "Zn", "Zn", "Zn", "Zn", "S", "S", "S", "S", "Zn", "Zn", "Zn", "Zn", "S", "S", "S", "S", "Zn", "Zn", "Zn", "Zn", "S", "S", "S", "S", "Zn", "Zn", "Zn", "Zn", "S", "S", "S", "S", "Zn", "Zn", "Zn", "Zn", "S", "S", "S", "S", "Zn", "Zn", "Zn", "Zn", "S", "S", "S", "S", "Zn", "Zn", "Zn", "Zn", "Zn", "Zn", "Zn", "Zn", "S", "S", "S", "S", "S", "S", "S", "S", "Zr", "Zr", "Zr", "Zr", "Zr", "Zr", "Ge", "Ge", "Zn", "Ge", "Ge", "Ge", "Ge", "Ge", "Ge", "Ge", "Ge", "Ge", "Zr", "Zr", "Zr", "Zr", "Zr", "Zr", "Ge", "Ge", "Ge", "Ge", "Ge", "Ge", "Ge", "Ge", "Ge", "Ge", "Ge", "Ge", "Zr", "Zr", "Zr", "Zr", "Zr", "Zr"], "cartesian_positions_angstrom": [[1.13, 10.454, -18.128], [1.138, 6.864, -18.09], [1.147, 3.382, -18.093], [5.875, 1.573, -17.344], [5.882, 8.558, -17.315], [5.938, 5.192, -17.286], [4.274, 10.429, -16.974], [4.185, 3.441, -16.856], [4.032, 6.812, -16.688], [1.529, 1.501, -16.398], [1.648, 8.663, -16.346], [1.692, 5.14, -16.291], [7.12, 10.45, -15.837], [7.214, 3.362, -15.689], [7.265, 6.929, -15.512], [3.951, 1.46, -14.924], [3.937, 8.762, -14.595], [3.82, 5.014, -14.307], [2.071, 10.523, -14.22], [2.018, 3.079, -13.877], [5.586, 10.615, -13.798], [5.557, 3.093, -13.74], [1.987, 6.864, -13.485], [7.7, 9.084, -13.537], [5.525, 6.894, -13.485], [0.209, 5.088, -13.441], [3.773, 9.231, -11.513], [1.973, 2.976, -11.445], [3.803, 4.379, -11.432], [1.98, 7.849, -11.291], [5.679, 3.035, -11.34], [0.03, 4.241, -11.291], [5.634, 7.932, -11.282], [0.018, 9.109, -11.272], [1.925, 1.379, -9.73], [5.7, 1.371, -9.713], [3.804, 10.733, -9.731], [0.01, 10.812, -9.647], [5.705, 6.705, -9.357], [1.919, 6.7, -9.328], [3.81, 5.402, -9.374], [0.006, 5.444, -9.33], [1.909, 2.619, -7.693], [5.713, 2.611, -7.679], [5.714, 8.172, -7.571], [3.814, 9.522, -7.683], [1.911, 8.183, -7.561], [7.62, 9.523, -7.656], [3.814, 3.956, -7.584], [7.618, 3.957, -7.569], [5.716, 6.744, -5.714], [5.714, 1.343, -5.722], [1.906, 6.745, -5.712], [1.907, 1.347, -5.73], [0.002, 0.016, -5.703], [0.002, 5.384, -5.706], [3.809, 0.009, -5.716], [3.811, 5.381, -5.714], [0.0, 9.429, -3.81], [0.0, 4.041, -3.81], [3.81, 9.429, -3.81], [3.81, 4.041, -3.81], [1.905, 2.694, -3.81], [1.905, 8.082, -3.81], [5.715, 2.694, -3.81], [5.715, 8.082, -3.81], [1.905, 1.347, -1.905], [1.905, 6.735, -1.905], [5.715, 1.347, -1.905], [5.715, 6.735, -1.905], [3.81, 5.388, -1.905], [3.81, 0.0, -1.905], [7.62, 5.388, -1.905], [7.62, 0.0, -1.905], [3.81, 4.041, 0.0], [3.81, 9.429, 0.0], [0.0, 4.041, 0.0], [0.0, 9.429, 0.0], [5.715, 8.082, 0.0], [5.715, 2.694, 0.0], [1.905, 8.082, 0.0], [1.905, 2.694, 0.0], [5.715, 6.735, 1.905], [5.715, 1.347, 1.905], [1.905, 6.735, 1.905], [1.905, 1.347, 1.905], [0.0, 0.0, 1.905], [0.0, 5.388, 1.905], [3.81, 0.0, 1.905], [3.81, 5.388, 1.905], [0.0, 9.429, 3.81], [0.0, 4.041, 3.81], [3.81, 9.429, 3.81], [3.81, 4.041, 3.81], [1.905, 2.694, 3.81], [1.905, 8.082, 3.81], [5.715, 2.694, 3.81], [5.715, 8.082, 3.81], [1.896, 1.356, 5.761], [1.897, 6.777, 5.777], [5.725, 1.361, 5.757], [5.727, 6.739, 5.749], [3.799, 5.432, 5.647], [3.808, 0.032, 5.654], [0.018, 5.388, 5.71], [0.003, -0.003, 5.703], [3.78, 4.002, 7.486], [3.841, 9.442, 7.527], [0.026, 4.023, 7.638], [7.592, 9.461, 7.64], [5.717, 2.747, 7.636], [5.73, 8.067, 7.681], [1.897, 8.133, 7.721], [1.894, 2.634, 7.742], [3.709, 5.526, 9.177], [3.814, 10.954, 9.254], [0.107, 5.438, 9.457], [7.607, 10.83, 9.504], [5.716, 6.62, 9.601], [1.9, 6.827, 9.682], [1.894, 1.329, 9.722], [5.711, 1.551, 9.777], [3.862, 9.295, 10.886], [3.346, 3.982, 10.915], [0.362, 3.926, 11.379], [7.368, 9.353, 11.297], [5.502, 3.528, 11.898], [5.452, 7.645, 12.033], [5.373, 0.216, 12.135], [2.281, 2.182, 12.482], [2.38, 5.666, 12.62], [2.255, 9.266, 12.814], [0.229, 0.452, 13.305], [0.249, 7.343, 13.338], [0.172, 4.006, 13.618], [5.324, 5.561, 13.812], [5.169, 2.103, 14.078], [5.124, 9.293, 14.172], [3.506, 7.412, 14.41], [3.385, 3.905, 14.423], [3.355, 0.352, 14.413], [0.665, 9.268, 15.091], [0.728, 2.128, 15.16], [0.764, 5.736, 15.214], [6.224, 3.916, 15.876], [6.226, 7.428, 15.796], [6.26, 0.31, 15.832], [3.239, 5.682, 16.577], [3.21, 9.281, 16.531], [3.232, 2.116, 16.566], [1.136, 3.896, 17.202], [1.136, 7.497, 17.166], [1.14, 0.304, 17.142], [6.085, 5.703, 17.923], [6.086, 9.259, 17.856], [6.099, 2.107, 17.894], [4.37, 3.899, 18.323], [4.348, 7.485, 18.301], [4.383, 0.302, 18.269], [1.624, 5.712, 19.01], [1.647, 9.292, 19.006], [1.633, 2.081, 18.995], [7.168, 3.885, 19.692], [7.175, 7.519, 19.672], [7.183, 0.286, 19.607], [4.152, 5.707, 20.395], [4.202, 9.31, 20.31], [4.175, 2.058, 20.351]]}, "structure_relaxed_in_r2scan": {"lattice_angstrom": [[7.62, 0.0, 0.0], [0.0, 10.776, 0.0], [0.912, 4.208, 39.069]], "species": ["Ge", "Ge", "Ge", "Ge", "Ge", "Ge", "Ge", "Ge", "Ge", "Ge", "Ge", "Ge", "Zr", "Zr", "Zr", "Zr", "Zr", "Zr", "S", "S", "S", "S", "S", "Zn", "S", "Zn", "S", "Zn", "S", "Zn", "Zn", "S", "Zn", "S", "S", "S", "Zn", "Zn", "S", "S", "Zn", "Zn", "Zn", "Zn", "Zn", "S", "Zn", "S", "S", "S", "S", "S", "S", "S", "Zn", "Zn", "Zn", "Zn", "S", "S", "S", "S", "Zn", "Zn", "Zn", "Zn", "S", "S", "S", "S", "Zn", "Zn", "Zn", "Zn", "S", "S", "S", "S", "Zn", "Zn", "Zn", "Zn", "S", "S", "S", "S", "Zn", "Zn", "Zn", "Zn", "S", "S", "S", "S", "Zn", "Zn", "Zn", "Zn", "S", "S", "S", "S", "Zn", "Zn", "Zn", "Zn", "S", "S", "S", "S", "Zn", "Zn", "Zn", "Zn", "Zn", "Zn", "Zn", "Zn", "S", "S", "S", "S", "S", "S", "S", "S", "Zr", "Zr", "Zr", "Zr", "Zr", "Zr", "Ge", "Ge", "Zn", "Ge", "Ge", "Ge", "Ge", "Ge", "Ge", "Ge", "Ge", "Ge", "Zr", "Zr", "Zr", "Zr", "Zr", "Zr", "Ge", "Ge", "Ge", "Ge", "Ge", "Ge", "Ge", "Ge", "Ge", "Ge", "Ge", "Ge", "Zr", "Zr", "Zr", "Zr", "Zr", "Zr"], "cartesian_positions_angstrom": [[1.185, 10.427, -18.123], [1.18, 6.831, -18.124], [1.181, 3.347, -18.13], [5.92, 1.553, -17.282], [5.919, 8.552, -17.253], [5.932, 5.128, -17.216], [4.291, 10.413, -16.951], [4.145, 3.406, -16.798], [4.096, 6.781, -16.681], [1.574, 1.493, -16.432], [1.682, 8.616, -16.397], [1.776, 5.091, -16.32], [7.21, 10.417, -15.791], [7.332, 3.348, -15.644], [7.369, 6.891, -15.519], [3.972, 1.431, -14.916], [3.922, 8.71, -14.641], [3.797, 4.976, -14.284], [2.043, 10.488, -14.318], [2.017, 3.035, -13.853], [5.579, 10.543, -13.807], [5.573, 3.084, -13.735], [1.985, 6.876, -13.517], [7.674, 8.967, -13.532], [5.524, 6.87, -13.482], [0.074, 5.095, -13.404], [3.734, 9.258, -11.499], [1.958, 2.979, -11.45], [3.786, 4.386, -11.425], [1.96, 7.851, -11.304], [5.658, 3.045, -11.337], [0.014, 4.242, -11.264], [5.594, 7.956, -11.299], [-0.004, 9.123, -11.273], [1.908, 1.386, -9.717], [5.683, 1.374, -9.703], [3.783, 10.736, -9.719], [-0.005, 10.825, -9.655], [5.689, 6.72, -9.361], [1.903, 6.707, -9.325], [3.796, 5.415, -9.378], [-0.013, 5.458, -9.32], [1.897, 2.628, -7.695], [5.702, 2.617, -7.681], [5.705, 8.182, -7.575], [3.804, 9.524, -7.667], [1.9, 8.192, -7.564], [7.61, 9.527, -7.656], [3.803, 3.964, -7.586], [7.605, 3.963, -7.564], [5.711, 6.749, -5.715], [5.709, 1.346, -5.717], [1.9, 6.748, -5.711], [1.901, 1.351, -5.726], [-0.003, 0.018, -5.708], [-0.005, 5.388, -5.712], [3.804, 0.014, -5.716], [3.806, 5.386, -5.723], [0.0, 9.429, -3.81], [0.0, 4.041, -3.81], [3.81, 9.429, -3.81], [3.81, 4.041, -3.81], [1.905, 2.694, -3.81], [1.905, 8.082, -3.81], [5.715, 2.694, -3.81], [5.715, 8.082, -3.81], [1.905, 1.347, -1.905], [1.905, 6.735, -1.905], [5.715, 1.347, -1.905], [5.715, 6.735, -1.905], [3.81, 5.388, -1.905], [3.81, 0.0, -1.905], [7.62, 5.388, -1.905], [7.62, 0.0, -1.905], [3.81, 4.041, 0.0], [3.81, 9.429, 0.0], [0.0, 4.041, 0.0], [0.0, 9.429, 0.0], [5.715, 8.082, 0.0], [5.715, 2.694, 0.0], [1.905, 8.082, 0.0], [1.905, 2.694, 0.0], [5.715, 6.735, 1.905], [5.715, 1.347, 1.905], [1.905, 6.735, 1.905], [1.905, 1.347, 1.905], [0.0, 0.0, 1.905], [0.0, 5.388, 1.905], [3.81, 0.0, 1.905], [3.81, 5.388, 1.905], [0.0, 9.429, 3.81], [0.0, 4.041, 3.81], [3.81, 9.429, 3.81], [3.81, 4.041, 3.81], [1.905, 2.694, 3.81], [1.905, 8.082, 3.81], [5.715, 2.694, 3.81], [5.715, 8.082, 3.81], [1.887, 1.355, 5.749], [1.891, 6.774, 5.76], [5.715, 1.363, 5.744], [5.718, 6.737, 5.742], [3.79, 5.427, 5.662], [3.8, 0.035, 5.659], [0.011, 5.392, 5.711], [-0.007, -0.0, 5.705], [3.769, 3.99, 7.494], [3.825, 9.443, 7.523], [0.014, 4.02, 7.619], [7.575, 9.462, 7.627], [5.712, 2.738, 7.641], [5.713, 8.07, 7.686], [1.881, 8.141, 7.713], [1.878, 2.621, 7.75], [3.655, 5.513, 9.192], [3.786, 10.949, 9.269], [0.089, 5.448, 9.439], [7.581, 10.827, 9.516], [5.674, 6.606, 9.583], [1.87, 6.846, 9.648], [1.872, 1.331, 9.717], [5.689, 1.555, 9.754], [3.876, 9.302, 10.901], [3.281, 3.992, 10.962], [0.277, 3.995, 11.367], [7.384, 9.334, 11.28], [5.459, 3.714, 11.986], [5.488, 7.628, 12.049], [5.408, 0.227, 12.142], [2.29, 2.203, 12.557], [2.346, 5.616, 12.724], [2.326, 9.28, 12.904], [0.254, 0.414, 13.328], [0.266, 7.4, 13.376], [0.248, 3.907, 13.639], [5.349, 5.642, 13.903], [5.373, 2.099, 14.028], [5.137, 9.281, 14.18], [3.502, 7.416, 14.433], [3.516, 3.855, 14.434], [3.459, 0.4, 14.425], [0.659, 9.289, 15.124], [0.742, 2.082, 15.205], [0.744, 5.712, 15.213], [6.223, 3.908, 15.888], [6.238, 7.445, 15.829], [6.244, 0.307, 15.86], [3.253, 5.673, 16.568], [3.219, 9.283, 16.526], [3.244, 2.12, 16.595], [1.156, 3.898, 17.186], [1.152, 7.487, 17.148], [1.151, 0.302, 17.149], [6.098, 5.691, 17.912], [6.09, 9.265, 17.863], [6.092, 2.106, 17.906], [4.368, 3.901, 18.328], [4.378, 7.476, 18.284], [4.394, 0.3, 18.262], [1.641, 5.702, 18.996], [1.658, 9.286, 19.0], [1.643, 2.08, 18.986], [7.177, 3.887, 19.675], [7.183, 7.509, 19.646], [7.188, 0.283, 19.616], [4.179, 5.708, 20.388], [4.212, 9.305, 20.282], [4.197, 2.052, 20.348]]}}], "notes_on_the_results": {"notes": ["in cells 1, 2, 3 and 4 the two interfaces together are rich in the semiconductor's anions, as the search could choose among a face's endings and add atoms; a real contact with fewer to draw on could have another barrier", "in 1 of its 4 cells the two crystals have mixed, so the interface isn't abrupt: the barrier there is that of the mixed layer found, and not of the contact's own crystal and face, and the interface energy includes the heat of that reaction, as far as this thin cell and short search let it go", "the search could add or remove atoms at the chemical potentials given, as if from a reservoir, and the interface energy includes what that gained; had the two crystals been their only source, with pure elements left over, the same cells would give 1.34 J/m², or less if those elements reacted in turn", "the calculated gap is 0.2 to 0.4 eV narrower than the measured one"]}, "run_times": ["structure search with the learned potential PET-MAD, 5 runs (134 to 182 atoms): 453 to 931 s each on 16 vCPUs (AMD EPYC, Intel Xeon).", "r²SCAN relaxation in our DFT code, 4 runs (134 to 182 atoms): 165 to 475 s each on 16 vCPUs (AMD EPYC).", "r²SCAN single point in our DFT code (160 atoms): 621 s on 60 vCPUs (Intel Xeon).", "r²SCAN single point in our DFT code, 2 runs (168 to 182 atoms): 206 to 344 s each on 60 vCPUs (AMD EPYC, Intel Xeon).", "r²SCAN single point in our DFT code (134 atoms): 138 s on 16 vCPUs (AMD EPYC)."]}